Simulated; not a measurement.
{"material": "amorphous Hf₀.₉Si₀.₁O₁.₄₅N₀.₃₆ on SiGe", "family": "amorphous insulators on silicon, germanium and other cubic channels", "design": {"channel": "SiGe", "host": "Hf", "guest": "Si", "share": 0.1, "nitrogen": 0.2}, "what": "one cell of amorphous Hf₀.₉Si₀.₁O₁.₄₅N₀.₃₆", "formula": "Hf34N14O55Si4", "method": "Quenched from the melt with the learned potential PET-MAD, which also gave the vibrations, and relaxed with its cell in r²SCAN (our DFT code). The gap with vibrations is from one snapshot, so its difference from the gap at rest is noisy. A gap is at Γ. It passes over one filled level for every 20 anions, and up to as many empty ones that are spread over fewer than ten atoms. The optical permittivity is from r²SCAN in VASP.", "check_against_measurements": {"summary": "This method failed its check, against internal photoemission from one group on 12 channels and photoemission from seven groups on silicon. Between channels, a change in the insulator's conduction edge over the channel's valence edge was 0.68 eV off (root mean square), where 0.5 was allowed and predicting no change gives 0.70. A change of insulator was 0.69 eV off for electrons, against 0.64, and 0.87 for holes, against 0.92. Without silica, both were about twice as far off as predicting no change. Against internal photoemission, the conduction edges of insulators other than silica lay 0.5 eV too low on silicon, on average, and 0.5 eV too high on germanium. Barriers for holes were 0.7 eV too high on average, and Al₂O₃'s and HfO₂'s on silicon 0.9 to 2.3 eV too high. Nine of the alloy channels weren't compared, SiGe among them. The channel's gap, which the barrier for electrons subtracts, is unchecked, as are the density, the permittivity and the bonds.", "properties": {}}, "caveats": ["By our own rule, a cell is partly crystallised if its cations' strongest Bragg peak is over half a perfect crystal's. Glassy ones have 0.15 to 0.4 of it, and some lie between.", "The hybrid's gaps of these glasses can miss those of real films by about 2 eV either way. Silica's is 9.9 eV against a measured 8.9 (Afanas'ev and Stesmans, 2000)."], "quench_ps": 13.8, "partly_crystallised": false, "density_g_cm3": 8.609, "optical_permittivity_zz": 4.37, "gap_ev": {"r2scan": 3.867, "hse06": 4.767, "dielectric_dependent_pbe0": 5.34, "dielectric_dependent_pbe0_with_vibrations": 5.104}, "cations": {"Hf": {"anions_around": 6.147, "median_bond_angstrom": 2.117}, "Si": {"anions_around": 4.0, "median_bond_angstrom": 1.646}}, "largest_force_left_ev_angstrom": 0.046, "structure_from_learned_potential": {"lattice_angstrom": [[11.191, 0.0, 0.0], [0.0, 11.191, 0.0], [0.0, 0.0, 11.191]], "sites_fractional": [["O", 0.96, 0.2108, 0.2809], ["Si", 0.1892, 0.115, 0.5074], ["O", 0.2313, 0.1766, 0.8227], ["O", 0.0238, 0.1231, 0.0898], ["Hf", 0.4034, 0.3493, 0.5616], ["Hf", 0.1065, 0.3512, 0.5896], ["Hf", 0.5184, 0.3809, 0.0938], ["Hf", 0.8359, 0.4309, 0.7718], ["Hf", 0.894, 0.979, 0.9163], ["Hf", 0.2761, 0.3489, 0.8341], ["N", 0.8123, 0.2019, 0.4879], ["O", 0.2086, 0.7184, 0.562], ["O", 0.8227, 0.8229, 0.905], ["O", 0.5622, 0.6533, 0.9688], ["O", 0.1736, 0.4586, 0.1163], ["O", 0.238, 0.1972, 0.0841], ["O", 0.1219, 0.6999, 0.0666], ["Hf", 0.5776, 0.6507, 0.1559], ["O", 0.0625, 0.9215, 0.9373], ["O", 0.0077, 0.9255, 0.6503], ["O", 0.1802, 0.0739, 0.3665], ["O", 0.3478, 0.4754, 0.4319], ["O", 0.2172, 0.5199, 0.8898], ["Hf", 0.7204, 0.9583, 0.1605], ["O", 0.6404, 0.7754, 0.7577], ["N", 0.4244, 0.3091, 0.2273], ["O", 0.7602, 0.0596, 0.0127], ["O", 0.4164, 0.5455, 0.1192], ["O", 0.0819, 0.8294, 0.3153], ["N", 0.7053, 0.3043, 0.7228], ["O", 0.4609, 0.5578, 0.772], ["O", 0.0597, 0.5334, 0.5911], ["Hf", 0.2199, 0.7872, 0.206], ["Hf", 0.9238, 0.5454, 0.4715], ["Hf", 0.3693, 0.0764, 0.7503], ["O", 0.5904, 0.8517, 0.0916], ["O", 0.2582, 0.2449, 0.5167], ["N", 0.8004, 0.0451, 0.7667], ["O", 0.1817, 0.9581, 0.1443], ["Hf", 0.7016, 0.3497, 0.5342], ["O", 0.9493, 0.9648, 0.4259], ["Hf", 0.3562, 0.6587, 0.4287], ["O", 0.3071, 0.718, 0.8102], ["O", 0.9508, 0.43, 0.1123], ["N", 0.5094, 0.6793, 0.3279], ["O", 0.5538, 0.462, 0.59], ["O", 0.0586, 0.1595, 0.5596], ["Hf", 0.3936, 0.9321, 0.4907], ["Hf", 0.5531, 0.3913, 0.7996], ["N", 0.9972, 0.3395, 0.7314], ["Si", 0.894, 0.2856, 0.3879], ["Hf", 0.8957, 0.8025, 0.3255], ["Hf", 0.1662, 0.0761, 0.9696], ["N", 0.8951, 0.9192, 0.1825], ["O", 0.0069, 0.3749, 0.4398], ["Hf", 0.7148, 0.1874, 0.8782], ["Hf", 0.7438, 0.6694, 0.9201], ["O", 0.411, 0.4156, 0.9364], ["Hf", 0.0333, 0.023, 0.2447], ["O", 0.5026, 0.0132, 0.627], ["O", 0.2442, 0.6249, 0.2873], ["Hf", 0.8943, 0.055, 0.5903], ["Hf", 0.1904, 0.8022, 0.9203], ["O", 0.4299, 0.0524, 0.1248], ["N", 0.2596, 0.0113, 0.5934], ["O", 0.3109, 0.8337, 0.3658], ["Hf", 0.2968, 0.4465, 0.2493], ["Hf", 0.0647, 0.5438, 0.9904], ["O", 0.6791, 0.6937, 0.5071], ["O", 0.3422, 0.779, 0.0456], ["Hf", 0.8147, 0.5003, 0.2014], ["O", 0.9079, 0.6223, 0.3004], ["N", 0.6399, 0.48, 0.173], ["O", 0.5647, 0.8987, 0.4271], ["Hf", 0.08, 0.2947, 0.1439], ["Hf", 0.6196, 0.0839, 0.4396], ["Si", 0.9965, 0.2625, 0.8586], ["Hf", 0.0851, 0.8466, 0.5192], ["Hf", 0.5773, 0.643, 0.6525], ["Hf", 0.4519, 0.9369, 0.003], ["O", 0.7155, 0.8002, 0.2966], ["O", 0.0159, 0.1205, 0.858], ["N", 0.4271, 0.2671, 0.7323], ["O", 0.5543, 0.2504, 0.492], ["Hf", 0.65, 0.9484, 0.7186], ["O", 0.8141, 0.4899, 0.5997], ["N", 0.2561, 0.431, 0.6702], ["Hf", 0.1884, 0.6084, 0.7084], ["N", 0.3022, 0.9658, 0.8914], ["N", 0.607, 0.3018, 0.9541], ["O", 0.8905, 0.5497, 0.9064], ["O", 0.6788, 0.0786, 0.2788], ["Hf", 0.3351, 0.1566, 0.24], ["O", 0.7639, 0.6562, 0.0988], ["O", 0.0789, 0.6817, 0.8309], ["O", 0.6871, 0.544, 0.7907], ["O", 0.194, 0.3014, 0.2829], ["Si", 0.6128, 0.7638, 0.3981], ["O", 0.9521, 0.7297, 0.4953], ["O", 0.8617, 0.2893, 0.9113], ["Hf", 0.3924, 0.6053, 0.9329], ["O", 0.4471, 0.7412, 0.5688], ["O", 0.7284, 0.9829, 0.5541], ["O", 0.43, 0.0757, 0.3887], ["O", 0.5435, 0.0236, 0.8568], ["O", 0.093, 0.3294, 0.9468], ["N", 0.8021, 0.41, 0.3686]]}, "structure_after_r2scan": {"lattice_angstrom": [[11.425, -0.161, 0.203], [-0.161, 11.156, 0.259], [0.203, 0.259, 10.993]], "sites_fractional": [["O", 0.9625, 0.2216, 0.2827], ["Si", 0.183, 0.1162, 0.5088], ["O", 0.2155, 0.18, 0.812], ["O", 0.0345, 0.1294, 0.0995], ["Hf", 0.4091, 0.347, 0.5613], ["Hf", 0.1137, 0.3542, 0.5916], ["Hf", 0.5285, 0.373, 0.0985], ["Hf", 0.8325, 0.4285, 0.7751], ["Hf", 0.9132, 0.9606, 0.8533], ["Hf", 0.2807, 0.3447, 0.8448], ["N", 0.8214, 0.2197, 0.4928], ["O", 0.2098, 0.7478, 0.571], ["O", 0.8292, 0.8088, 0.8745], ["O", 0.5629, 0.6575, 0.9652], ["O", 0.1815, 0.461, 0.1112], ["O", 0.2451, 0.2055, 0.0672], ["O", 0.1217, 0.6985, 0.0675], ["Hf", 0.5821, 0.6506, 0.1523], ["O", 0.0704, 0.9178, 0.9261], ["O", 0.9842, 0.9324, 0.6777], ["O", 0.178, 0.0744, 0.3677], ["O", 0.3506, 0.4681, 0.4268], ["O", 0.227, 0.5184, 0.8881], ["Hf", 0.7329, 0.954, 0.1514], ["O", 0.6292, 0.78, 0.7489], ["N", 0.4245, 0.3017, 0.2339], ["O", 0.7896, 0.0362, 0.9927], ["O", 0.4261, 0.5401, 0.1261], ["O", 0.0796, 0.8321, 0.3373], ["N", 0.704, 0.3022, 0.7246], ["O", 0.4602, 0.5489, 0.7763], ["O", 0.0835, 0.5394, 0.5805], ["Hf", 0.206, 0.785, 0.2157], ["Hf", 0.9388, 0.5492, 0.4735], ["Hf", 0.3458, 0.0791, 0.7393], ["O", 0.5915, 0.8544, 0.0943], ["O", 0.2635, 0.239, 0.5245], ["N", 0.7886, 0.0514, 0.7467], ["O", 0.1762, 0.9579, 0.1438], ["Hf", 0.7034, 0.3518, 0.534], ["O", 0.9478, 0.9668, 0.4401], ["Hf", 0.3608, 0.6511, 0.4181], ["O", 0.3185, 0.7211, 0.8135], ["O", 0.9602, 0.4429, 0.1197], ["N", 0.5148, 0.6744, 0.3275], ["O", 0.5559, 0.4593, 0.5888], ["O", 0.0558, 0.1632, 0.5581], ["Hf", 0.373, 0.9119, 0.5011], ["Hf", 0.5544, 0.3793, 0.8045], ["N", 0.9936, 0.3469, 0.7292], ["Si", 0.9042, 0.3014, 0.3875], ["Hf", 0.8835, 0.8084, 0.35], ["Hf", 0.1596, 0.0767, 0.9718], ["N", 0.8998, 0.9197, 0.2012], ["O", 0.0185, 0.3838, 0.4371], ["Hf", 0.7153, 0.1692, 0.8832], ["Hf", 0.7457, 0.6629, 0.9153], ["O", 0.4158, 0.4084, 0.9488], ["Hf", 0.0338, 0.0227, 0.2521], ["O", 0.477, 0.9959, 0.6349], ["O", 0.2415, 0.6178, 0.2871], ["Hf", 0.8767, 0.0686, 0.5774], ["Hf", 0.2029, 0.8051, 0.9217], ["O", 0.4245, 0.0506, 0.126], ["N", 0.2383, 0.0022, 0.5951], ["O", 0.3176, 0.8262, 0.3533], ["Hf", 0.2995, 0.442, 0.2456], ["Hf", 0.0697, 0.5465, 0.9852], ["O", 0.676, 0.7025, 0.5067], ["O", 0.3401, 0.781, 0.0515], ["Hf", 0.8217, 0.5153, 0.1996], ["O", 0.9082, 0.6384, 0.3056], ["N", 0.6508, 0.4803, 0.1665], ["O", 0.5453, 0.8932, 0.4294], ["Hf", 0.0824, 0.3003, 0.1438], ["Hf", 0.5938, 0.0801, 0.4193], ["Si", 0.9908, 0.2668, 0.8615], ["Hf", 0.0709, 0.8541, 0.5429], ["Hf", 0.5754, 0.6403, 0.6552], ["Hf", 0.4551, 0.9377, 0.0079], ["O", 0.7127, 0.8115, 0.2992], ["O", 0.0094, 0.125, 0.8669], ["N", 0.4251, 0.2634, 0.7384], ["O", 0.5582, 0.247, 0.4898], ["Hf", 0.6355, 0.9537, 0.7122], ["O", 0.8214, 0.4911, 0.5987], ["N", 0.2623, 0.4282, 0.6731], ["Hf", 0.2066, 0.6103, 0.7067], ["N", 0.3071, 0.9737, 0.8927], ["N", 0.6061, 0.2846, 0.9587], ["O", 0.8875, 0.548, 0.9071], ["O", 0.6728, 0.0755, 0.2608], ["Hf", 0.3265, 0.152, 0.2356], ["O", 0.7633, 0.6732, 0.0979], ["O", 0.0925, 0.6779, 0.8281], ["O", 0.6852, 0.5414, 0.7888], ["O", 0.197, 0.2933, 0.2784], ["Si", 0.6064, 0.7678, 0.3971], ["O", 0.9472, 0.7292, 0.5192], ["O", 0.8568, 0.2863, 0.9142], ["Hf", 0.3966, 0.5999, 0.9376], ["O", 0.4352, 0.7192, 0.569], ["O", 0.7088, 0.9991, 0.5374], ["O", 0.415, 0.0657, 0.3913], ["O", 0.5647, 0.0238, 0.8685], ["O", 0.0858, 0.3357, 0.9455], ["N", 0.8148, 0.4223, 0.3671]]}, "run_times": ["r²SCAN and HSE06 on the channel's crystal in our DFT code (8 atoms): 40 s on 16 vCPUs (AMD EPYC).", "melt, quench and vibrations of the glass with PET-MAD, 6 runs (107 atoms): 871 to 2,624 s each on 4 vCPUs (AMD EPYC, Intel Xeon).", "r²SCAN relaxation of the glass in our DFT code, 6 runs (107 atoms): 244 to 1,054 s each on 16 vCPUs (AMD EPYC, Intel Xeon).", "levels of the glass in our DFT code, once with HSE06 and twice with dielectric-dependent PBE0, 6 runs (107 atoms): 476 to 722 s each on 16 vCPUs (AMD EPYC, Intel Xeon).", "melt and quench of the insulator on the channel with PET-MAD, 10 runs (221 atoms): 523 to 1,622 s each on 16 vCPUs (AMD EPYC, Intel Xeon).", "r²SCAN relaxation of the stack in our DFT code, 10 runs (221 atoms): 189 to 489 s each on 16 vCPUs (AMD EPYC)."]}